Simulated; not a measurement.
{"formula": "LaRhAl4", "space_group": "Pmma", "property": "electric field gradients and quadrupole couplings", "method": {"name": "r²SCAN", "program": "dft", "known_error": "In our tests on 74 crystals, 83 quadrupole couplings of various elements lay typically 10% from the measured ones, and within 25% four times in five, though small ones can be far off."}, "notes": ["The gradients are for atoms at rest. Vzz is the tensor's principal value of largest size. A coupling is the size of eQVzz/h, for the isotope's tabulated quadrupole moment Q (Stone, IAEA, INDC(NDS)-0833, 2021). A site's number counts its element's sites in the structure's order."], "caution": "Some of these results are doubtful; see the notes after them.", "structure": {"cell": {"a": 7.777, "b": 4.168, "c": 7.077}, "sites": [["La", "2e", 0.25, 0, 0.3804], ["Rh", "2e", 0.25, 0, 0.8117], ["Al", "2a", 0, 0, 0], ["Al", "2f", 0.25, 0.5, 0.0444], ["Al", "4j", 0.0663, 0.5, 0.7058]], "relaxed_in": "r²SCAN", "starting_structure": "a calculated one from the Open Quantum Materials Database"}, "values": {"sites": {"La": {"Vzz_1e21_V_per_m2": 6.46, "asymmetry": 0.81, "isotope": "139La", "quadrupole_coupling_size_MHz": 32.2, "highest_NQR_line_MHz": 6.42}, "Rh": {"Vzz_1e21_V_per_m2": -3.41, "asymmetry": 0.06}, "Al1": {"Vzz_1e21_V_per_m2": -5.14, "asymmetry": 0.09, "Vzz_axis": "towards a neighbouring Rh", "isotope": "27Al", "quadrupole_coupling_size_MHz": 18.2, "highest_NQR_line_MHz": 5.46}, "Al2": {"Vzz_1e21_V_per_m2": 1.54, "asymmetry": 0.32, "Vzz_axis": "along a", "isotope": "27Al", "quadrupole_coupling_size_MHz": 5.45, "highest_NQR_line_MHz": 1.6}, "Al3": {"Vzz_1e21_V_per_m2": 1.89, "asymmetry": 0.81, "Vzz_axis": "at 85° to its shortest bond (to Rh)", "isotope": "27Al", "quadrupole_coupling_size_MHz": 6.69, "highest_NQR_line_MHz": 1.83}}}, "ground_state": {"method": "r²SCAN", "program": "dft", "energy_above_hull_meV_per_atom": 22, "magnetic_order": "none"}, "notes_on_the_results": {"notes": ["By Löwdin's projections, Al1's p orbital along the axis of Vzz holds 0.81 electrons, and the two across it 0.64 each on average; Al2's p orbital along the axis of Vzz holds 0.68 electrons, and the two across it 0.75 each on average; Al3's p orbital along the axis of Vzz holds 0.68 electrons, and the two across it 0.76 each on average. These counts move charge from anions to cations, so they compare only between sites with like neighbours, and to about 0.03 electron. In our tests an imbalance of under 0.2 electron followed the gradient poorly.", "At La and Rh, a coarser mesh of k-points may change the gradient by up to a quarter, or by 0.04 × 10²¹ V/m² where it is small.", "Where the asymmetry is near 1, Vzz's sign and axis say little."]}, "run_times": {"this_property": ["r²SCAN single point with electric field gradients, 2 runs (12 atoms): 9 s (400 k-points) and 13 s (792 k-points) on 16 vCPUs (AMD EPYC).", "r²SCAN single point (12 atoms, 400 k-points): 12 s on 16 vCPUs (AMD EPYC).", "Together these used 9.1 vCPU-minutes."]}}